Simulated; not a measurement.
{"formula": "MgZnF4", "space_group": "Pnc2", "property": "Pockels effect", "method": {"name": "r²SCAN perturbation theory for χ⁽²⁾, the Raman tensors, the Born charges and the vibrations at Γ, in a clamped cell at 0 K and at low optical frequency", "program": "The DFT code for χ⁽²⁾, the Raman tensors and the refractive indices for the vibrations, the Born charges and the clamped permittivity for the crystal's structure, with our own scripts for combining those by Veithen, Gonze and Ghosez's formula", "known_error": "In our tests on ten bulk crystals with gaps over 1.5 eV in r²SCAN, a main entry was typically 16% from the measured one and 0.6 to 1.3 times it, but three or four times off against films of AlN and GaN, and other entries were rougher."}, "notes": ["r is in Voigt's notation, with x, y and z along a, b and c. Symmetry gives the entries that aren't listed, and all change sign in the inverted crystal.", "Each largest value is over all polarisations of the light and directions of the field. The field's sense, which isn't given, is the one that makes r positive, and its parts' signs follow that.", "A field E changes the refractive index n by −n³rE/2.", "The remaining notes are on the crystal's structure and ground state.", "The gap of a halide in r²SCAN is typically 25 to 35% too narrow, by our tests."], "structure": {"cell": {"a": 5.096, "b": 4.63, "c": 5.606}, "sites": [["Mg", "2a", 0, 0, 0], ["Zn", "2b", 0.5, 0, 0.3183], ["F", "4c", 0.1631, 0.2331, 0.2685], ["F", "4c", 0.3268, 0.7276, 0.5407]], "relaxed_in": "r²SCAN", "starting_structure": "a calculated one from the Alexandria database"}, "values": {"largest_r_pm_per_V": 0.44, "largest_n3r_pm_per_V": 1.39, "largest_n3r_over_the_permittivity_along_the_field_pm_per_V": 0.22, "of_the_largest_r": {"light_polarised": "along b", "field": "along c", "electrons_part_pm_per_V": 0.06, "ions_part_pm_per_V": 0.38, "clamped_permittivity_along_the_field": 6.45, "vibrations_that_give_most": [{"frequency_cm-1": 249, "part_pm_per_V": 0.41, "kinetic_energy": "76% on F and 23% on Mg"}, {"frequency_cm-1": 147, "part_pm_per_V": 0.26, "kinetic_energy": "40% on Zn, 39% on F and 22% on Mg"}, {"frequency_cm-1": 200, "part_pm_per_V": -0.2, "kinetic_energy": "90% on F"}]}, "r_pm_per_V": {"r23": -0.44, "r51": 0.38, "r42": -0.17, "r13": 0.09, "r33": 0.05}, "electrons_parts_pm_per_V": {"r23": -0.06, "r51": 0.04, "r42": -0.06, "r13": 0.04, "r33": 0.08}, "ions_parts_pm_per_V": {"r23": -0.38, "r51": 0.33, "r42": -0.12, "r13": 0.04, "r33": -0.03}, "refractive_indices_for_light_polarised": {"along a": 1.484, "along b": 1.474, "along c": 1.482}}, "measured": ["Measured on MgZnF4 (phase not stated): refractive index 1.4 (single crystal, at 589 nm, in the basal plane).", "Measured on MgZnF4 (phase not stated): refractive index 1.41 (single crystal, at 589 nm, along c)."], "ground_state": {"method": "r²SCAN", "program": "dft", "energy_above_hull_meV_per_atom": 6, "magnetic_order": "none"}, "notes_on_the_results": {"notes": ["The electrons' response keeps r²SCAN's own gap, which is about 5.6 eV on its k-mesh, though a mesh can miss the band edges. The cell is clamped, as above its acoustic resonances, so the part that a piezoelectric strain adds is left out.", "The product n³r is largest for about the same light and field as r.", "The ratio of n³r to the clamped permittivity along the field is largest for about the same light and field as r.", "The structure was relaxed with older ones. The vibrations and the Born charges have the older ones too."]}, "run_times": {"this_property": ["r²SCAN DFPT Γ-point phonons, permittivity and Born charges with their ground state (12 atoms, 72 k-points, further k-points of its own for the field's response): 25 s on 16 vCPUs (AMD EPYC).", "r²SCAN DFPT Raman tensors and χ⁽²⁾ with their ground state (12 atoms, 36 k-points, further k-points of its own for the field's response): 57 s on 16 vCPUs (Intel Xeon).", "Together these used 22 vCPU-minutes."]}}